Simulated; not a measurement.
{"formula": "Ti2CS", "space_group": "P6_3/mmc", "property": "the elastic constants, and the bulk, shear and Young's moduli, in a hybrid", "method": {"name": "small strains in a hybrid, starting from the crystal as relaxed in PBE0", "program": "dft", "run_in": "PBE0", "as_run": ["The DFT code strained the relaxed crystal in PBE0. Its stresses are corrected for a coarse k-mesh by runs of r²SCAN. r²SCAN has next to no gap there, so that correction is rough. With unscreened exchange a metal's shear constants may be further off."], "in_general": "The crystal is strained slightly along each independent direction, in the hybrid that relaxed it and its own magnetic order. Each cell's atoms are relaxed on a coarse k-mesh, and r²SCAN's change of stress on a fine one corrects for that, except in a magnetic or correlated insulator, or where a strain nearly closes r²SCAN's gap. The moduli are Hill's means at 0 K. The DFT code relaxes the crystal and each strained cell's atoms, and gives the stresses. Our own scripts combine them and fit the constants.", "caveats": ["Those differ slightly, which adds to the error of any difference between the runs, and can by itself fail a check."]}, "caution": "Some of these results are doubtful; see the notes after them.", "structure": {"cell": {"a": 3.176, "c": 11.165}, "sites": [["Ti", "4f", "1/3", "2/3", 0.5989], ["C", "2a", 0, 0, 0], ["S", "2c", "1/3", "2/3", 0.25]], "relaxed_in": "PBE0", "starting_structure": "a measured one from the Crystallography Open Database"}, "values": {"bulk_modulus_in_GPa": 199, "shear_modulus_in_GPa": 140, "Young's_modulus_in_GPa": 341}, "notes_on_the_results": {"notes": ["The DFT code strained the relaxed crystal in PBE0. Its stresses are corrected for a coarse k-mesh by runs of r²SCAN. r²SCAN has next to no gap there, so that correction is rough. With unscreened exchange a metal's shear constants may be further off.", "Elastic constants in GPa (atoms relaxed under strains of about 2%, x along a and y in the plane of a and b): C₁₁ = 352, C₁₂ = 128, C₁₃ = 109, C₃₃ = 399, C₄₄ = 175.", "A polycrystal, by Hill's mean: bulk modulus 199 GPa, shear modulus 140 GPa, Young's modulus 341 GPa, Poisson's ratio 0.21.", "With 243 k-points on the coarse mesh in place of 192, the bulk and shear moduli are 200 and 144 GPa, and single strains' stiffnesses move by up to 6%.", "Held at the hybrid's lattice and not its own, and with its atoms relaxed, r²SCAN gives a bulk modulus of 207 GPa and a shear modulus of 149 GPa."], "on_the_method": {"caveats": ["With 243 k-points on the coarse mesh in place of 192, the bulk and shear moduli are 200 and 144 GPa, and single strains' stiffnesses move by up to 6%."]}}, "run_times": {"this_calculation": ["r²SCAN relaxation in a fixed cell for the elastic constants, 5 runs (8 atoms, 2,646 k-points): from 23 s (3 steps) to 98 s (4 steps) on 16 vCPUs (Intel Xeon), summing to 4.2 min.", "PBE0 relaxation in a fixed cell for the elastic constants, 4 runs (8 atoms, 192 k-points): from 46 s (3 steps) to 3.3 min (5 steps) on 16 vCPUs, summing to 7.8 min.", "r²SCAN single point for the elastic constants, 8 runs (8 atoms): from 5 s to 14 s (both of those: 243 k-points) on 4 vCPUs, summing to 63 s.", "r²SCAN single point for the elastic constants, 2 runs (8 atoms, 2,646 k-points): 24 to 26 s each on 4 vCPUs (Intel Xeon).", "r²SCAN single point for the elastic constants, 2 runs (8 atoms, 2,646 k-points): 9 to 17 s each on 16 vCPUs (AMD EPYC).", "PBE0 single point for the elastic constants, 4 runs (8 atoms, 243 k-points): 62 to 92 s each on 16 vCPUs, summing to 4.8 min.", "Together these used 4.7 vCPU-hours."]}}